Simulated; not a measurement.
{"property": "core-level binding energies and their shifts (XPS)", "surface": "Ru(0001), with a quarter layer of O in hcp hollows (2×2)", "species": "WCl5 (tungsten pentachloride), adsorbed whole. Its W is bonded to 1 O of the surface; 2 of its Cl are each bonded to 1 Ru of the surface; 1 of its Cl is bonded to 2 Ru of the surface.", "structure_from": "r²SCAN+rVV10 in our DFT code relaxed it, after a search with a learned potential. It's the lowest structure found in which the adsorbate stays whole, and its reactions, which may lead lower, weren't searched for. In that functional it lies at -3.75 eV from the clean slab and the free adsorbate.", "series": ["Core levels after adsorption of compounds of W on Ru(0001), with a quarter layer of O in hcp hollows (2×2), changing the ligands", "Core levels after adsorption of the compounds MCl5 on Ru(0001), with a quarter layer of O in hcp hollows (2×2), changing the central atom M", "Core levels after adsorption of WCl5 on metals with adsorbed O, changing the metal, with its usual cover of O", "Core levels after adsorption of WCl5 on the metals, nitrides and oxides that meet in selective deposition, changing the surface", "Core levels after adsorption of WCl5 on Ru(0001), changing how the surface is ended"], "slab": "The slab was cut from the bulk crystal, with 4 atomic layers. The lowest 2 are held at the bulk's places. Here its cell has 64 Ru, 4 O, W and 5 Cl in all, on 1.01 nm², which makes 0.99 of the added species per nm².", "definition": "A binding energy is the energy that takes one electron out of that atom's core shell, with the other electrons relaxed and the nuclei held, as in the main line of an X-ray photoelectron spectrum (XPS). It counts from the Fermi level. For a shift from a gas, the clean face's work function is added. A shift is this line less the other, so that a positive one is a higher binding energy. Its initial-state part is the change in the depth of the shell's Kohn–Sham level without a hole, and its final-state part is the rest, which is negative where the hole is better screened. Satellites, multiplets and vibrations are left out.", "method": "Plane-wave PAW DFT in VASP 6.6.1, in r²SCAN, RPBE and PBEsol, all on that one structure, with a cutoff of 450 eV, real-space projectors, Gaussian smearing of 0.15 eV, a shifted 3×3 mesh, and the Coulomb kernel cut off across the vacuum. The PAW files are Ru, O, W_sv_GW and Cl_GW. Each energy is the difference of two self-consistent total energies, with and without the hole (ΔSCF). The hole is spherical and has no spin, and the rest of the core is frozen. The runs are spin-polarised, with a free moment. The electron goes to the Fermi level. Our own classical correction, for a charge and its mirror image with the calculated dipole, takes out the repulsion of the hole's periodic images. Where a run lost the species' moment, it was started again with a moment held at first and then freed, and the lower state is used, unless that start failed or strongly magnetised the slab. Charges are Bader's, from critic2, and count the hole's own. They're only a rough guide to a shift, since a hole makes its atom's basin swell, and the border between two atoms of one element moves easily. So a species' gain of Bader electrons overstates what the hole draws from the slab, most of all where its atom is bonded to the surface. A bond here is a distance within about 0.4 Å of the sum of two covalent radii.", "scale": "The calculation gives only differences, so each functional is made to match one measured line of each element, which no shift depends on: W 4f7/2 at 31.4 eV from the Fermi level in tungsten (as given by the X-Ray Data Booklet); Cl 2p3/2 at 207.39 eV in HCl gas (as given by Beach, 1985); Ru 3d5/2 at 280 eV from the Fermi level in ruthenium (as given by the X-Ray Data Booklet); O 1s at 539.9 eV in H2O gas (as given by Ozaki et al., 2016).", "known_errors": "Our lab check was on faces of metals, clean and with atoms or small molecules. r²SCAN missed 19 measured shifts of the substrate's own top atoms by 0.07 eV on average, or 20% of their mean size (RPBE by 0.06 eV and PBEsol by 0.06 eV), and by 0.1 at most, and had the right sign in 15 of the 15 of 0.2 eV or more. It missed 34 binding energies by 0.20 eV on average, or 0.05% (RPBE by 0.26 eV and PBEsol by 0.27 eV), and by 0.7 at most. In a change of those from one species or surface to another it missed by 0.29 eV, or 23% of the changes' mean size. That met our own marks. It had no case like this one, with such a species on this sort of substrate, so these values' errors may be larger. A transition metal's own line in a compound is less sure: r²SCAN missed 6 measured shifts of Ti, Cr, Fe and Co between gases by 0.45 eV on average, or 18% (HSE06 by 0.30 eV). The scale of W is set in a metallic crystal, and carries over to other materials less well. On such scales r²SCAN's binding energies of gases were off from measurements by -0.1 to +0.1 eV for Sn, -1.2 to -0.3 eV for Ti, -1.1 to -0.3 eV for Cr, +0.3 to +0.4 eV for Fe and +0.2 to +0.9 eV for Co (at most 0.3%), and no other element was tested. A distance between such a line and another element's has that error too, and shifts between like compounds should be surer. On the molecules by which we chose the PAW files, r²SCAN's shifts differed on average from those of all-electron PySCF, whose whole core relaxes, by 0.07 eV for W (1%; 4 molecules; 0.03 eV in the final-state part alone), 0.09 eV for Cl (3%; 7 molecules; 0.03 eV in the final-state part alone), 0.34 eV for Ru (5%; 3 molecules; 0.07 eV in the final-state part alone) and 0.03 eV for O (2%; 8 molecules; 0.05 eV in the final-state part alone). In tests on Al, Cu or Ru, a line moved by 0.02 eV on average and 0.07 at most with the holes twice as far apart, at the same coverage (6 holes, in PBEsol); by 0.01 eV on average and 0.02 at most with a finer k-mesh (6 holes, in PBEsol); by 0.04 eV on average and 0.14 at most with a cutoff of 600 eV and exact projectors (6 holes, in r²SCAN). At the top of a tall species the holes' distance moved one by 0.11 eV. No thicker slab of a metal was tested. No shift of a surface species from a free molecule was checked against measurements, and such a one also has the error of the face's vacuum level. The lines are for this coverage, and include the field of the species in the other cells. In three PBEsol tests outside metals, a quarter of the coverage moved a line by 0.14 to 0.37 eV, or 14 to 27% of the species' change to the vacuum level. A line also depends on its structure: bonds 0.02 Å shorter moved one molecule's Hf 4f by 0.22 eV.", "substrate": {"about": "Its own lines are of a hole in a supercell of 96 atoms of the bulk crystal, at the slab's calculated lattice. The scales' crystals have lattices of their own, so even a pure metal's line can differ a little from the one that sets its scale.", "binding_energy_eV": {"Ru 3d5/2": {"r²SCAN": 279.99, "RPBE": 280.0, "PBEsol": 279.99}}, "clean_face's_work_function_eV": {"r²SCAN": 5.21, "RPBE": 5.02, "PBEsol": 5.3}, "work_function_with_the_species_in_r²SCAN_eV": 5.93}, "lines": [{"line": "W 4f7/2", "atom": "W1", "which_is": "W in WCl5, bonded to 5 Cl, and to O of the surface", "atoms_like_it_with_itself": 1, "bond_lengths_ang": {"Cl": [2.3, 2.32, 2.43, 2.43, 2.55], "surface O": [2.01]}, "height_over_the_clean_face's_outermost_heavy_atom_ang": 1.5, "doubt": "The atom has a moment, so its measured line is split by the hole's spin, and this is only about the mean of those parts.", "binding_energy_eV": {"r²SCAN": 32.23, "RPBE": 32.31, "PBEsol": 32.34}, "shifts": [{"from": "free WF6's W bonded to 6 F", "eV": {"r²SCAN": -8.43, "RPBE": -7.85, "PBEsol": -7.54}, "initial-state_part_in_r²SCAN_eV": -3.73, "final-state_part_in_r²SCAN_eV": -4.7}], "in_r²SCAN": {"bader_charge_without_and_with_the_hole_e": [2.03, 1.66], "species'_gain_of_bader_electrons_with_the_hole": 1.14, "moment_without_and_with_the_hole_muB": [0.88, 1.43], "correction_for_the_hole's_images_already_included_eV": 0.0}}, {"line": "Cl 2p3/2", "atom": "Cl2", "which_is": "Cl in WCl5, bonded to W, and to 2 Ru of the surface", "atoms_like_it_with_itself": 1, "bond_lengths_ang": {"W": [2.55], "surface Ru": [2.46, 2.46]}, "height_over_the_clean_face's_outermost_heavy_atom_ang": 1.0, "binding_energy_eV": {"r²SCAN": 198.88, "RPBE": 199.02, "PBEsol": 199.11}, "shifts": [{"from": "free HCl's Cl bonded to H", "eV": {"r²SCAN": -3.29, "RPBE": -3.35, "PBEsol": -2.98}, "initial-state_part_in_r²SCAN_eV": 1.21, "final-state_part_in_r²SCAN_eV": -4.5}], "in_r²SCAN": {"bader_charge_without_and_with_the_hole_e": [-0.44, -0.01], "species'_gain_of_bader_electrons_with_the_hole": 0.73, "correction_for_the_hole's_images_already_included_eV": 0.0}}, {"line": "Cl 2p3/2", "atom": "Cl3", "which_is": "Cl in WCl5, bonded to W, and to Ru of the surface", "atoms_like_it_with_itself": 2, "bond_lengths_ang": {"W": [2.43], "surface Ru": [2.46]}, "height_over_the_clean_face's_outermost_heavy_atom_ang": 1.3, "binding_energy_eV": {"r²SCAN": 198.42, "RPBE": 198.58, "PBEsol": 198.66}, "shifts": [{"from": "free HCl's Cl bonded to H", "eV": {"r²SCAN": -3.76, "RPBE": -3.79, "PBEsol": -3.42}, "initial-state_part_in_r²SCAN_eV": 0.53, "final-state_part_in_r²SCAN_eV": -4.29}], "in_r²SCAN": {"bader_charge_without_and_with_the_hole_e": [-0.51, 0.0], "species'_gain_of_bader_electrons_with_the_hole": 0.72, "correction_for_the_hole's_images_already_included_eV": 0.0}}, {"line": "Cl 2p3/2", "atom": "Cl4", "which_is": "Cl in WCl5, bonded to W", "atoms_like_it_with_itself": 2, "bond_lengths_ang": {"W": [2.32]}, "height_over_the_clean_face's_outermost_heavy_atom_ang": 2.7, "binding_energy_eV": {"r²SCAN": 197.35, "RPBE": 197.58, "PBEsol": 197.64}, "shifts": [{"from": "free HCl's Cl bonded to H", "eV": {"r²SCAN": -4.83, "RPBE": -4.79, "PBEsol": -4.45}, "initial-state_part_in_r²SCAN_eV": -0.79, "final-state_part_in_r²SCAN_eV": -4.04}], "in_r²SCAN": {"bader_charge_without_and_with_the_hole_e": [-0.48, 0.06], "species'_gain_of_bader_electrons_with_the_hole": 0.79, "range_of_the_like_atoms'_initial-state_shifts_from_this_one_eV": [0.0, 0.22], "correction_for_the_hole's_images_already_included_eV": -0.04}}, {"line": "Ru 3d5/2", "atom": "Ru5", "which_is": "surface Ru bonded to O and 9 Ru, and to Cl of the species", "atoms_like_it_with_itself": 2, "bond_lengths_ang": {"O": [2.02], "Ru": "2.57 to 2.85", "species Cl": [2.46]}, "height_over_the_clean_face's_outermost_heavy_atom_ang": -1.1, "binding_energy_eV": {"r²SCAN": 280.13, "RPBE": 280.12, "PBEsol": 280.12}, "shifts": [{"from": "the substrate's own line", "eV": {"r²SCAN": 0.14, "RPBE": 0.12, "PBEsol": 0.13}, "initial-state_part_in_r²SCAN_eV": 0.19, "final-state_part_in_r²SCAN_eV": -0.05}], "in_r²SCAN": {"bader_charge_without_and_with_the_hole_e": [0.33, 0.01], "correction_for_the_hole's_images_already_included_eV": 0.0}}, {"line": "O 1s", "atom": "O6", "which_is": "surface O bonded to 3 Ru, and to W of the species", "atoms_like_it_with_itself": 1, "bond_lengths_ang": {"Ru": [2.02, 2.06, 2.07], "species W": [2.01]}, "height_over_the_clean_face's_outermost_heavy_atom_ang": 0.1, "binding_energy_eV": {"r²SCAN": 531.0, "RPBE": 531.14, "PBEsol": 531.41}, "in_r²SCAN": {"bader_charge_without_and_with_the_hole_e": [-0.99, -0.71], "correction_for_the_hole's_images_already_included_eV": 0.0}}, {"line": "Ru 3d5/2", "atom": "Ru7", "which_is": "surface Ru bonded to 9 Ru, and to Cl of the species", "atoms_like_it_with_itself": 2, "bond_lengths_ang": {"Ru": "2.59 to 2.73", "species Cl": [2.46]}, "height_over_the_clean_face's_outermost_heavy_atom_ang": -1.2, "binding_energy_eV": {"r²SCAN": 279.65, "RPBE": 279.68, "PBEsol": 279.71}, "shifts": [{"from": "the substrate's own line", "eV": {"r²SCAN": -0.35, "RPBE": -0.32, "PBEsol": -0.29}, "initial-state_part_in_r²SCAN_eV": -0.31, "final-state_part_in_r²SCAN_eV": -0.04}], "in_r²SCAN": {"bader_charge_without_and_with_the_hole_e": [0.11, -0.18], "correction_for_the_hole's_images_already_included_eV": 0.0}}], "agreement_of_the_functionals": {"shifts_whose_sign_they_agree_on": 6, "shifts_whose_sign_they_disagree_on": 0, "their_mean_span": "0.35 eV, or 10% of the shifts' mean size"}, "clean_face's_top_atoms'_binding_energies_in_r²SCAN_eV": ["O bonded to 3 Ru, 0.0 Å deep: 530.12", "Ru bonded to O and 9 Ru, 1.1 Å deep: 280.10", "Ru bonded to 9 Ru, 1.2 Å deep: 279.49", "Ru bonded to 12 Ru, 3.2 Å deep: 280.20"], "structure": {"about": "In Å, with z along the outward normal. The atoms with lines are numbered, and the rest of the species and the slab's nearest atoms follow.", "cell_ang": [[10.788, 0.0, 0.0], [-5.394, 9.343, 0.0], [0.0, 0.0, 22.0]], "atoms": ["W1 0.00 0.00 0.00", "Cl2 0.01 2.49 -0.56", "Cl3 2.41 0.09 -0.27", "Cl4 -0.01 -1.98 1.20", "Ru5 1.29 2.54 -2.66", "O6 0.01 -1.37 -1.47", "Ru7 -2.68 0.19 -2.70", "Cl 0.00 1.02 2.06", "Cl -2.41 0.10 -0.27", "Ru 0.00 0.24 -2.69", "O 2.79 3.36 -1.56", "Ru 1.44 -2.20 -2.70", "Ru -1.43 -2.19 -2.70", "Ru -1.29 2.54 -2.66", "Ru 2.68 0.19 -2.71", "Ru 0.01 3.29 -4.76", "Ru -2.69 -1.38 -4.77", "Ru -4.06 0.99 -4.75", "Ru -1.33 0.99 -4.77", "Ru 1.34 1.00 -4.77", "Ru 2.70 3.32 -4.80", "Ru 0.00 4.90 -2.76", "Ru -3.96 -2.18 -2.68", "Ru -5.39 0.29 -2.67", "Ru -4.14 2.50 -2.68", "Ru 2.71 4.98 -2.68", "Ru 4.15 2.49 -2.68", "O -2.77 3.36 -1.55", "O -5.39 -1.37 -1.55", "Ru 0.00 -1.36 -4.82", "Ru 0.00 -4.46 -2.77"]}, "run_times": ["the ground state of a slab in VASP, in PBEsol and then RPBE and then r²SCAN (74 atoms): 4,734 s on 16 vCPUs (Intel Xeon).", "the ground state of a slab in VASP, in r²SCAN and then RPBE and then PBEsol (74 atoms): 3,642 s on 16 vCPUs (AMD EPYC).", "a core hole of a slab in VASP, in PBEsol and then RPBE and then r²SCAN, 7 runs (74 atoms): 4,530 to 10,172 s each on 16 vCPUs (AMD EPYC, Intel Xeon).", "a core hole of a slab in VASP, in r²SCAN and then RPBE and then PBEsol, 2 runs (74 atoms): 8,092 to 8,396 s each on 16 vCPUs (AMD EPYC)."]}